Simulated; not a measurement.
{"formula": "MnFeGa", "space_group": "Pnma", "property": "magnetocrystalline anisotropy and orbital moments", "method": {"name": "r²SCAN with spin–orbit coupling, in the projected form, by second variation, summed by tetrahedra, without the spins' canting", "program": "dft", "known_error": "On 20 ferromagnetic metals in our tests, given their measured structures and orders, it had the measured easy direction for 16 and the anisotropy constant within a factor of two for 10, but another order can reverse its sign. r²SCAN has no unique form for spins that can tilt. On 60 random magnets with small cells, in the DFT code but with smearing, older PAW data and coarser k-meshes, the spin–orbit part in its multicollinear form, which we trust less, differed from the projected form's by a median of 21%, and had the other sign for 6."}, "notes": ["These values belong to the calculated collinear order, which may well not be the real one, and another order would have others.", "The anisotropy field is 2K/M, the magnetic hardness is √(K/μ₀M²), and the bound on the energy product is for a coercivity as large as that field.", "The anisotropy is for 0 K, and includes the dipolar energy. We haven't tested the orbital moments against measurements.", "The remaining notes are on the crystal's structure and ground state.", "r²SCAN puts the magnetic metals Cr, Fe and Co too low in energy beside many of their compounds, so one that has been made can seem unstable, most of all where that element is among its competing phases.", "r²SCAN can give a metal moments that are too large, or that the real one lacks, and can choose the wrong order.", "r²SCAN's large moments on Mn made several metals' volumes over 5% too large in our tests."], "structure": {"cell": {"a": 4.999, "b": 4.115, "c": 7.698}, "sites": [["Mn", "4c", 0.1133, 0.25, 0.1782], ["Fe", "4c", 0.1366, 0.25, 0.52], ["Ga", "4c", 0.1817, 0.25, 0.8499]], "relaxed_in": "r²SCAN", "starting_structure": "a calculated one from the Open Quantum Materials Database"}, "values": {"anisotropy_constant_MJ_per_m3": 0.22, "anisotropy_energy_meV_per_magnetic_atom": 0.027, "easy_axis": "a", "hard_axis": "b", "direction_is_clear_of_the_k_point_error": true, "anisotropy_field_T": 0.33, "magnetic_hardness_parameter": 0.31, "bound_on_the_energy_product_kJ_per_m3": 358, "spin_magnetisation_T": 1.69, "orbital_moments_μB": {"spins along a": {"Mn": 0.013, "Fe": 0.054}, "spins along c": {"Mn": 0.009, "Fe": 0.053}}}, "ground_state": {"method": "r²SCAN", "program": "dft", "energy_above_hull_meV_per_atom": 13, "magnetic_order": "ferromagnetic"}, "notes_on_the_results": {"notes": ["Spin–orbit coupling is added to the collinear state by second variation. In r²SCAN the spin moments within atomic spheres are Mn 3.39, Fe 2.63, Ga −0.13 μB. The magnetic atoms are taken to be those of Mn and Fe.", "The easiest direction is a. Spins along c cost 0.0274 meV per magnetic atom more, and along b, the hardest, 0.0806. The barrier between the first two is K = 0.222 MJ/m³, to within about 0.016 from the k-points and how they are summed.", "In meV per magnetic atom, the energy along c less that along a is made of +0.0207 from spin–orbit coupling in second variation with smearing, −0.0039 from removing the smearing and +0.0106 from the dipolar fields between the atoms (without a sample's shape). Half the change in each element's spin–orbit energy is Mn +0.0242, Fe +0.0023, Ga −0.0050. That splits what two elements cause together equally between them, and would add up to the first part if second order were exact.", "Orbital moments are means over a site's atoms, projected on orthogonalised (Löwdin) atomic orbitals, in second variation, and positive where parallel to the atom's spin.", "The dipolar part is summed over the spin density of the run without spin–orbit coupling. It leaves out each atom's field on itself, taking an atom to be all the points that lie nearest to it. With touching spheres as the atoms, it would be +0.0107 meV per magnetic atom, in place of +0.0106.", "In its projected form, r²SCAN sees the spin density only along the direction that is being tested, so a tilt of the spins away from that direction has no exchange field. Symmetry lets the spins cant when they lie along some of these directions. The projected form leaves out the energy of that canting, which can exceed the whole anisotropy, and reverse its sign.", "The finest k-mesh has 2,048 points. The directions' energies are summed on it by tetrahedra, which have no smearing but converge more slowly with the k-mesh. The density, the spin and orbital moments and the elements' shares have a Gaussian smearing of 0.1 eV. The PAW data and the cutoff, of 561 eV, are the defaults of the DFT code."]}, "run_times": {"this_property": ["r²SCAN single point (12 atoms, 256 k-points, spin-polarised): 43 s on 8 vCPUs (Intel Xeon).", "NumPy and SciPy, dipolar sum over the spin density: 8 s on 8 vCPUs (Intel Xeon).", "r²SCAN single point with force-theorem magnetic anisotropy, continued from the converged state (12 atoms, 256 k-points, 2,048-point k-mesh for the non-self-consistent bands, spin-polarised): 6.9 min on 8 vCPUs (Intel Xeon).", "Together these used 62 vCPU-minutes."]}}